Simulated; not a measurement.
{"formula": "TlMgMnCl6", "space_group": "P-3", "property": "Bader charges", "method": {"name": "r²SCAN+U+rVV10 (U = 1.7 eV on Mn), with Bader's analysis of the density", "program": "our DFT code", "known_error": "In our tests on over 100 crystals, our DFT code's and VASP's mean charges of an element differed by 0.01 e in the median, and by about 0.3 e at most, in perchlorates, where our DFT code's match a calculation with all the electrons."}, "notes": ["Sites are numbered by element in the order of the structure's list, and are given only where an element's atoms differ by 0.05 e or more.", "A Bader charge is not an oxidation state: in a salt it's usually smaller, and in an alloy it also counts how the atoms share the space.", "Our own script averages the atoms' charges, and gives any maximum of the density on a bond between two like atoms of a non-metal or metalloid to those atoms.", "The values leave out spin–orbit coupling.", "The remaining notes are on the crystal's structure and ground state.", "In our tests on five chlorides and bromides, the gap in r²SCAN with a U was up to 1.5 eV too narrow.", "r²SCAN+U+rVV10 can choose the wrong magnetic order, or give one to a crystal that really has none."], "caution": "The crystal's structure or ground state is in some doubt; see the notes after the results.", "structure": {"cell": {"a": 6.453, "c": 12.683}, "sites": [["Tl", "1a", 0, 0, 0], ["Tl", "1b", 0, 0, 0.5], ["Mg", "2d", "1/3", "2/3", 0.2349], ["Mn", "2d", "1/3", "2/3", 0.7632], ["Cl", "6g", 0.0017, 0.344, 0.1145], ["Cl", "6g", 0.0036, 0.6373, 0.3361]], "relaxed_in": "r²SCAN+U+rVV10 (U = 1.7 eV on Mn)", "starting_structure": "a calculated one from the Alexandria database"}, "values": {"mean_charges_e": {"Tl": 1.09, "Mg": 1.74, "Mn": 1.46, "Cl": -0.72}, "charges_of_unlike_sites_e": {"Tl1": 1.38, "Tl2": 0.81, "Cl1": -0.66, "Cl2": -0.77}, "mean_basin_volumes_Å3": {"Tl": 25.8, "Mg": 5.5, "Mn": 11.2, "Cl": 30.2}}, "ground_state": {"method": "r²SCAN+U+rVV10", "program": "our DFT code", "energy_above_hull_meV_per_atom": 47, "magnetic_order": "antiferromagnetic"}, "notes_on_the_results": {"notes": ["The basins leave out 2% of the cell, where the density is under 0.001 electrons per bohr³.", "The remaining notes are on the crystal's structure and ground state.", "The crystal's relaxation began in space group P-31c with 18 atoms in the primitive cell, and didn't keep that symmetry.", "Against the structure on which the magnetic orders were first compared, the lowest one's relaxation strains the crystal by up to 3.7% and shifts atoms by up to 0.36 Å."]}, "run_times": {"this_property": ["Our DFT code, r²SCAN+U+rVV10 single point with Bader charges (36 atoms, 128 k-points, spin-polarised): 5.6 min on 16 vCPUs (Intel Xeon)."]}}